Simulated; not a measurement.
{"formula": "FeNi2Rh5", "space_group": "I4/mmm", "property": "magnetocrystalline anisotropy and orbital moments", "method": {"name": "r²SCAN with spin–orbit coupling, in the projected form, by second variation, summed by tetrahedra", "program": "dft", "known_error": "On 20 ferromagnetic metals in our tests, given their measured structures and orders, it had the measured easy direction for 16 and the anisotropy constant within a factor of two for 10, but another order can reverse its sign. r²SCAN has no unique form for spins that can tilt. On 60 random magnets with small cells, in the DFT code but with smearing, older PAW data and coarser k-meshes, the spin–orbit part in its multicollinear form, which we trust less, differed from the projected form's by a median of 21%, and had the other sign for 6. In the projected form, second variation came within 10% of self-consistent runs for 56 of the 58 of those that had both."}, "notes": ["The anisotropy field is 2K/M, the magnetic hardness is √(K/μ₀M²), and the bound on the energy product is for a coercivity as large as that field.", "The anisotropy is for 0 K, and includes the dipolar energy. We haven't tested the orbital moments against measurements.", "An element's sites are numbered as they come in the structure.", "The remaining notes are on the crystal's structure and ground state.", "r²SCAN puts the magnetic metals Cr, Fe and Co too low in energy beside many of their compounds, so one that has been made can seem unstable, most of all where that element is among its competing phases.", "r²SCAN can give a metal moments that are too large, or that the real one lacks, and can choose the wrong order."], "values": {"anisotropy_constant_MJ_per_m3": 0.59, "anisotropy_energy_meV_per_magnetic_atom": 0.13, "easy_axis": "c", "direction_is_clear_of_the_k_point_error": true, "anisotropy_field_T": 1.9, "magnetic_hardness_parameter": 1.07, "bound_on_the_energy_product_kJ_per_m3": 128, "spin_magnetisation_T": 0.8, "orbital_moments_μB": {"spins along c": {"Fe": 0.055, "Ni": 0.066, "Rh1": 0.003, "Rh2": 0.038}, "spins along a": {"Fe": 0.059, "Ni": 0.059, "Rh1": 0.007, "Rh2": 0.032}}}, "structure": {"cell": {"a": 3.747, "c": 14.722}, "sites": [["Fe", "2a", 0, 0, 0], ["Ni", "4e", 0, 0, 0.2507], ["Rh", "2b", 0, 0, 0.5], ["Rh", "8g", 0, 0.5, 0.129]], "relaxed_in": "r²SCAN", "starting_structure": "a calculated one from the Alexandria database"}, "ground_state": {"method": "r²SCAN", "program": "dft", "energy_above_hull_meV_per_atom": 43, "magnetic_order": "ferromagnetic"}, "notes_on_the_results": {"notes": ["Spin–orbit coupling is added to the collinear state by second variation. In r²SCAN the spin moments within atomic spheres are Fe 3.36, Ni 0.88, Rh1 0.24, Rh2 0.52 μB. The magnetic atoms are taken to be those of Fe and Ni.", "The easy axis is c. Spins at right angles to it, along a, cost 0.127 meV per magnetic atom more, so K = 0.59 MJ/m³, to within about 0.01 from the k-points and how they are summed.", "In meV per magnetic atom, the energy along a less that along c is made of +0.126 from spin–orbit coupling in second variation with smearing, +0.002 from removing the smearing and −0.001 from the dipolar fields between the atoms (without a sample's shape). Half the change in each element's spin–orbit energy is Fe −0.058, Ni −0.100, Rh +0.281. That splits what two elements cause together equally between them, and would add up to the first part if second order were exact.", "Orbital moments are means over a site's atoms, projected on orthogonalised (Löwdin) atomic orbitals, in second variation, and positive where parallel to the atom's spin.", "The dipolar part is summed over the spin density of the run without spin–orbit coupling. It leaves out each atom's field on itself, taking an atom to be all the points that lie nearest to it. With touching spheres as the atoms, it would be −0.002 meV per magnetic atom, in place of −0.001.", "In its projected form, r²SCAN sees the spin density only along the direction that is being tested, so a tilt of the spins away from that direction has no exchange field.", "The finest k-mesh has 4,096 points. The directions' energies are summed on it by tetrahedra, which have no smearing but converge more slowly with the k-mesh. The density, the spin and orbital moments and the elements' shares have a Gaussian smearing of 0.1 eV. The PAW data and the cutoff, of 561 eV, are the defaults of the DFT code."]}, "run_times": {"this_property": ["r²SCAN single point (8 atoms, 512 k-points, spin-polarised): 29 s on 4 vCPUs (Intel Xeon).", "NumPy and SciPy, dipolar sum over the spin density: 4 s on 4 vCPUs (Intel Xeon).", "r²SCAN single point with force-theorem magnetic anisotropy, continued from the converged state, 2 runs (8 atoms, 512 k-points, spin-polarised): 87 s and 4.4 min (4,096-point k-mesh for the non-self-consistent bands) on 4 vCPUs (Intel Xeon).", "Together these used 25 vCPU-minutes."]}}